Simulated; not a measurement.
{"formula": "BaAgSeF", "space_group": "P4/nmm", "property": "surface energy and band edges", "of": {"face": "(1 0 1)", "termination": "Ba, with AgF at 0.63 Å beneath it as cut"}, "method": {"name": "r²SCAN on a slab, with HSE06 for the band edges that are marked so", "program": "dft", "known_error": "In our tests on ten faces, ionisation energies were on average 0.4 eV off in HSE06 and 0.8 in r²SCAN, and up to 1.1 and 1.7 too low (MgO), and seven faces' affinities 0.3 and 0.4 eV off on average, and up to 0.9 and 1.2; the surface energy is untested."}, "notes": ["The band edges are the crystal's own, and leave out the face's states in the gap.", "The cut breaks 8.8 Ba–Se (3.43 Å), 4.4 Ag–Se (2.78 Å) and 4.4 Ba–F (2.65 Å) bonds per nm², besides 4.4 Ag–Ag (3.08 Å) contacts, for the two new faces together.", "The slab is bare and stoichiometric. A learned potential (PET-OMat) chose its cut and starting positions, from which r²SCAN relaxed it, with its middle held. A reconstruction may have been missed.", "The remaining notes are on the crystal's structure and ground state.", "r²SCAN puts Cu's and Ag's filled d levels too high, so such a compound's gap is typically 0.6 to 1.1 eV too narrow, and can close."], "values": {"surface_energy_J_per_m2": 0.6, "ionisation_energy_eV": 3.07, "electron_affinity_eV": 1.32, "ionisation_energy_hse06_eV": 3.39, "electron_affinity_hse06_eV": 1.12, "gap_at_face_eV": 1.55, "filled_surface_states_above_valence_top_eV": 0.2, "tensile_surface_stress_averaged_over_directions_N_per_m": -0.1, "outer_atoms_move_out_from_slab_middle_A": {"Ba": -0.22}}, "structure": {"origin_choice": 2, "cell": {"a": 4.354, "c": 9.489}, "sites": [["Ag", "2a", 0.75, 0.25, 0], ["Ba", "2c", 0.25, 0.25, 0.3411], ["Se", "2c", 0.25, 0.25, 0.8185], ["F", "2b", 0.75, 0.25, 0.5]], "relaxed_in": "r²SCAN", "starting_structure": "a calculated one from the Materials Project", "slab": {"atoms": 40, "thickness_A": 19.8, "surface_cell": {"a": 4.35, "b": 10.44, "gamma": 90.0}}}, "ground_state": {"method": "r²SCAN", "program": "dft", "energy_above_hull_meV_per_atom": 0, "magnetic_order": "none"}, "notes_on_the_results": {"notes": ["Another cut of this face gives 0.57 J/m²."]}, "run_times": {"this_property": ["The learned potential PET-OMat, first guess at the structure, which DFT may not use (8 atoms): 11 s on 4 vCPUs (AMD EPYC).", "The learned potential PET-OMat, screening and relaxations of candidate slabs, 3 runs (at most 128 atoms): from 39 s (1 face) to 4.8 min (12 faces) on 16 vCPUs (AMD EPYC), summing to 6.2 min.", "r²SCAN relaxation in a fixed cell, 8 runs (8 k-points, cell with vacuum): from 17 s (24 atoms, 5 steps) to 44 s (48 atoms, 4 steps) on 16 vCPUs (AMD EPYC), summing to 3.5 min.", "r²SCAN single point, 5 runs (cell with vacuum): from 16 s (32 atoms, 10 k-points) to 27 s (40 atoms, 10 k-points) on 16 vCPUs (AMD EPYC), summing to 1.9 min.", "r²SCAN single point, 10 runs: from 9 s (8 atoms, 80 k-points) to 45 s (24 atoms, 10 k-points, cell with vacuum) on 4 vCPUs (AMD EPYC), summing to 4.2 min.", "r²SCAN single point with band energies, 4 runs (bands at 21 k-points, cell with vacuum): from 41 s (40 atoms, 10 k-points) to 58 s (48 atoms, 10 k-points) on 16 vCPUs (AMD EPYC), summing to 3.4 min.", "r²SCAN single point with band energies, 2 runs (8 atoms, bands at 1 k-point): 9 s (75 k-points) and 10 s (64 k-points) on 4 vCPUs (AMD EPYC).", "HSE06 single point, 5 runs: from 13 s (8 atoms, 64 k-points) to 56 s (24 atoms, 6 k-points, cell with vacuum) on 16 vCPUs (AMD EPYC), summing to 3.3 min.", "Together these used 5.2 vCPU-hours.", "These runs were for 4 cuts of its faces together."]}}